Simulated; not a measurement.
{"what": "Modifying a surface, as before an etch: added N, on bare CoSi₂(111), ending in a Si–Co–Si trilayer", "coverage": "14 N atoms in the cell, which is 12.8 per nm², or 14/9 for each (1×1) cell of the unreconstructed face", "series": "The coverage changes, through 1, 4, 9, 14 and 18 in the cell.", "method": "Plane-wave PAW DFT in our DFT code, with a smooth cutoff centred on 570 eV, a shifted 3×3 mesh, a dipole correction, and Gaussian smearing of 0.2 eV, extrapolated to zero. Slabs and gases were relaxed in r²SCAN+rVV10. RPBE and rev-vdW-DF2 are single points on the r²SCAN+rVV10 structures and lattice, and of those only rev-vdW-DF2 has dispersion. The cell keeps the untreated lattice, so a modified layer can be strained. Energies have no zero-point, thermal or spin–orbit terms, and none is a barrier. Each slab's energy had a search for lower electronic states, spin-polarised ones included. Each gas is the lowest of a few shapes, in each functional's own lowest spin, which needn't be the measured ground state.", "starting_surface": "Co₂₇Si₅₄, over 109.8 Å². The slab was cut from the bulk crystal, with 3 Si–Co–Si trilayers. The lowest is held at the bulk's places.", "search": "Basin hopping with short anneals, on the learned potentials PET-MAD-XS and PET-MAD-S (1.6), which have no spin, tried 10,400 structures, with the added atoms on the surface, in its bonds and beneath it. From the lowest, 200 more were tried on another learned potential. The lowest structures at a neighbouring coverage (after a further search) and with other added elements were also tried here, first on a learned potential. The structure shown was missed by this coverage's own search, and found by a further search from a neighbouring coverage's lowest. The surface's own atoms could move, but none was added or lost. A structure didn't count if a molecule had come off, if two like added atoms had bonded, if one lay among the held atoms, or if it stood over 6 Å above the starting top. DFT calculated 24 of them and relaxed 10, with PET-MAD-S choosing the optimiser's steps. DFT ranked them without spin, apart from the few that had a search for lower states, and then tried 21 of the others again with spin. The lowest in this cell needn't be the real surface's form, nor one that it can reach.", "known_errors": "This surface's values haven't been checked against measurements. On elemental metals, r²SCAN+rVV10 overbound 14 measured adatoms by a mean 12% of their bonds (0.41 eV), and RPBE erred by 5%. Against nine measured enthalpies of reactions among main-group gases, the bare electronic energies were off by a mean 2% (0.16 eV) in r²SCAN+rVV10, 8% in RPBE, 5% in rev-vdW-DF2 and 2% in HSE06. Against four of tungsten's fluorides, which also lack spin–orbit coupling, r²SCAN+rVV10 overbound by a mean 7% (0.9 eV). Removal energies haven't been checked against measurements, and aren't etch rates. They can jump by several eV between coverages, with how well the hole heals. Of about 1,600 whose remaining atoms another calculation also reached, a fifth were over 10% lower with the rest in its lowest known form. RPBE's removal energies can be far below the others'. In one test each on Si, TiN and HfO₂, relaxing the slabs in RPBE at its own volume raised them by 1, 5 and 19% (up to 0.65 eV), which closed under a fifth of that difference. A second search, twice as hard and from another seed, ended over 0.05 eV a cell above or below the first in 3 of 78 plain overlayers, and in 33 of 76 rebuilt layers. Those 33 differed by a median 3% of the mean reaction energy (0.04 eV), and four by over 10%. On the same structures and one k-point, VASP differed from our DFT code by a mean 0.7% in both 173 reaction energies (0.01 eV) and 100 removal energies (0.03 eV). Lower structures can still have been missed. A rebuilt layer's shift of levels depends on the structure that its search ended in, which all the methods share. In 76 such layers a second search moved it by a mean 22% (0.24 eV) in r²SCAN+rVV10, and by up to 2 eV, with a change of sign. It moved 78 plain overlayers' shifts by a mean 4%, and seven of those by 0.05 to 0.5 eV. ", "lowest_structure_in_r²SCAN+rVV10": "Back bonds broken in the cell: 43. Added atoms that lie beneath a neighbour: 0. Atoms other than H, N, O, S and halogens that lie over 1.2 Å from the starting places that they best match: 9 Co (up to 2.8 Å) and 10 Si (up to 2.6 Å; 2 lifted by over 1.5 Å, and at most 2.0). With so many moved, another matching of the atoms could give far fewer broken and new bonds. New bonds among the surface's own atoms: 27 Co–Si, 8 Co–Co and 1 Si–Si.", "reaction_energies_eV (negative is downhill)": [{"reaction": "1/2 N₂(g) → N(surface)", "mean_from_the_starting_surface": {"r²SCAN+rVV10": -1.44, "RPBE": -0.78, "rev-vdW-DF2": -1.26}, "methods_on_its_sign": "they agree", "mean_from_9_to_14_in_the_cell": {"r²SCAN+rVV10": -2.0, "RPBE": -1.3, "rev-vdW-DF2": -1.8}}, {"reaction": "N(g) → N(surface)", "mean_from_the_starting_surface": {"r²SCAN+rVV10": -6.24, "RPBE": -5.84, "rev-vdW-DF2": -6.42}, "methods_on_its_sign": "they agree"}, {"reaction": "NH₃(g) → N(surface) + 3/2 H₂(g)", "mean_from_the_starting_surface": {"r²SCAN+rVV10": -0.45, "RPBE": 0.02, "rev-vdW-DF2": -0.42}, "methods_on_its_sign": "too near zero to tell"}], "taking_off_an_atom": {"about": "The energy to take one atom of the surface into the gas, alone or with ligands from within 5 Å. PET-MAD-S ranked up to 12 unlike atoms that have enough within that reach, mostly with only their own and the nearest others, and DFT relaxed what the easiest of those left behind. That had no further search, so each value is an upper bound on its reaction's energy in this cell. A lone atom was taken from a modified site. Bonds and moves are net changes, since a like atom can drop into the hole. Only these products were tried.", "from_the_starting_surface": [{"leaves_as": "Co(g)", "its_unpaired_electrons_in_r²SCAN+rVV10": 3, "energy_eV": {"r²SCAN+rVV10": 6.18, "RPBE": 5.77, "rev-vdW-DF2": 6.63}, "methods_on_the_sign": "they agree", "bonds_cut": {"Co–Si": 7}, "atoms_tried": 1, "largest_move_of_the_rest_Å": 0.15}]}, "the_modified_layer": {"about": "All in r²SCAN+rVV10, as means over each group. For the surface's own atoms, two numbers are the values before and after the modification. Bonds are judged by distance. A back bond joins two of the starting surface's atoms, other than H and terminal groups, and counts as broken once it's 25% longer or another atom has gone into it. ICOHP (more negative for a stronger covalent bond, and not a bond energy) and the bond order ICOBI come from our DFT code's own, still provisional projection, and compare only between bonds of the same elements. Bader's charges are left out where their basins are in doubt. Löwdin's depend on the projection, and show only trends.", "added_atoms": [{"atoms": "14 N, bonded to 3 Si", "height_over_those_Å": 0.55, "Bader_charge_e": -2.37, "Löwdin_charge_e": -0.94, "N–Si": {"length_Å": 1.749, "range_Å": [1.66, 1.84], "ICOHP_eV": -7.7, "ICOBI": 0.78}}], "lowest_and_highest_added_atom_over_the_starting_top_Å": [0.21, 1.18], "mean_distance_to_the_nearest_like_added_atom_Å": {"N": 2.78}, "the_surface's_atoms": [{"atoms": "1 Si, bonded to 1 N of the added atoms", "rise_Å": 0.83, "Bader_charge_e": [0.57, 1.51], "change_of_Löwdin_charge_e": 0.3, "back_bonds_an_atom": {"before": 4.0, "kept": 2.0, "broken": 2.0, "new": {"Si": 1.0, "Co": 2.0}}, "kept_back_bonds": {"to": "Co", "length_Å": [2.308, 2.762], "ICOHP_eV": [-1.73, -0.66], "ICOBI": [0.269, 0.141]}}, {"atoms": "2 Si, bonded to 2 N of the added atoms", "rise_Å": 0.34, "Bader_charge_e": [0.49, 1.97], "change_of_Löwdin_charge_e": 0.82, "back_bonds_an_atom": {"before": 3.5, "kept": 1.0, "broken": 2.5, "new": {"Si": 1.0, "Co": 0.5}}, "kept_back_bonds": {"to": "Co", "length_Å": [2.285, 2.13], "ICOHP_eV": [-2.08, -3.08], "ICOBI": [0.354, 0.521]}}, {"atoms": "2 lifted Si, bonded to 2 N of the added atoms", "rise_Å": 1.91, "Bader_charge_e": [0.57, 2.14], "change_of_Löwdin_charge_e": 0.85, "back_bonds_an_atom": {"before": 4.0, "kept": 1.0, "broken": 3.0}, "kept_back_bonds": {"to": "Co", "length_Å": [2.308, 2.106], "ICOHP_eV": [-1.73, -3.41], "ICOBI": [0.269, 0.613]}}, {"atoms": "11 Si, bonded to 3 N of the added atoms", "rise_Å": 0.52, "Bader_charge_e": [0.45, 2.54], "change_of_Löwdin_charge_e": 1.19, "back_bonds_an_atom": {"before": 3.3, "kept": 0.6, "broken": 2.6, "new": {"Si": 0.2, "Co": 0.1}}, "kept_back_bonds": {"to": "Co", "length_Å": [2.275, 2.309], "ICOHP_eV": [-2.23, -2.74], "ICOBI": [0.391, 0.482]}}], "broken_back_bonds_in_the_cell": 43}, "levels_eV": {"work_function_before_and_after": {"r²SCAN+rVV10": [5.33, 4.82], "RPBE": [5.05, 4.59], "rev-vdW-DF2": [5.3, 4.96]}, "its_change": {"r²SCAN+rVV10": -0.51, "RPBE": -0.46, "rev-vdW-DF2": -0.34}}, "other_structures": {"others_that_r²SCAN+rVV10_relaxed_to_within_0.01_to_0.2_eV_a_cell": 0, "some_with_other_sites_or_bonds (which needn't be the next lowest)": [{"r²SCAN+rVV10_energy_above_this_one_eV_a_cell": 1.28, "added_atoms": "12 N bonded to 3 Si; 1 N bonded to 1 Co and 3 Si; 1 N bonded to 1 Co and 3 Si, with at least one of those over 0.6 Å above it. Broken bonds of the surface's own: 41. New ones: 32."}]}, "structure": {"about": "Relaxed in r²SCAN+rVV10, in Cartesian Å, and without its 36 deepest atoms.", "cell": [[11.259, 0.0, 0.0], [-5.629, 9.75, 0.0], [0.0, 0.0, 27.0]], "added": ["N 3.38 2.69 10.77", "N 4.85 5.30 10.76", "N 1.92 5.23 10.75", "N 0.48 2.70 10.71", "N -0.98 5.35 10.67", "N 0.64 7.62 10.11", "N 7.58 5.23 10.07", "N 4.82 0.38 10.06", "N 10.33 0.35 9.99", "N 6.14 2.82 9.94", "N 6.19 7.72 9.90", "N 9.03 2.84 9.86", "N 3.35 7.55 9.82", "N 7.59 0.34 9.80"], "others": ["Si 3.41 4.40 10.49", "Si 0.45 4.40 10.41", "Si 1.94 1.97 10.17", "Si 7.60 2.00 9.93", "Si -0.91 6.90 9.92", "Si 6.07 4.54 9.67", "Si 4.83 6.68 9.62", "Si 4.58 2.04 9.57", "Si 1.93 6.56 9.52", "Si -2.18 4.60 9.51", "Si -0.68 2.01 9.45", "Si 0.50 9.20 9.35", "Si -5.16 9.31 9.31", "Si 3.39 9.23 9.27", "Si -3.86 6.71 9.10", "Si -2.03 9.49 8.97", "Co 1.87 0.85 8.38", "Co -2.06 7.51 8.27", "Si 3.72 4.32 8.17", "Si 0.04 4.26 8.11", "Co 5.62 5.51 7.64", "Co 3.83 2.12 7.40", "Co 1.86 5.47 7.38", "Co -1.83 5.28 7.32", "Co -0.04 2.16 7.26", "Co -0.11 8.80 7.25", "Co 3.83 8.76 7.17", "Si -0.04 6.60 6.97", "Si 1.90 3.18 6.86", "Si -5.43 9.68 6.82", "Si 3.76 6.54 6.70", "Si 1.86 9.73 6.67", "Si -3.74 6.56 6.67", "Si 5.68 3.26 6.61", "Si 9.33 3.20 6.56", "Si -1.99 9.71 6.52", "Co 7.48 4.36 5.92", "Co 3.76 4.35 5.92", "Co 1.85 7.57 5.91", "Co 5.61 7.57 5.89", "Co 1.89 1.13 5.88", "Co 9.38 1.07 5.87", "Co 5.64 1.11 5.85", "Co -1.86 7.54 5.85", "Co 0.04 4.34 5.83"]}, "run_times": ["r²SCAN+rVV10 relaxation of the starting surface in our DFT code, with other functionals' single points (81 atoms): 1,165 s on 16 vCPUs (AMD EPYC).", "r²SCAN+rVV10 relaxations of a gas in our DFT code, with other functionals' single points, 5 runs (1 to 4 atoms): 29 to 666 s each on 8 vCPUs (AMD EPYC, Intel Xeon).", "relaxations with the treatment undone, on the learned potential PET-MAD-S (1.6): 17 s on 32 vCPUs (Intel Xeon 6975P-C).", "r²SCAN+rVV10 relaxations of the surfaces that products leave behind, in our DFT code, with other functionals' single points (80 atoms): 651 s on 32 vCPUs (Intel Xeon).", "basin hopping on the learned potentials PET-MAD-XS and PET-MAD-S (1.6), 5 runs (95 atoms): 2,388 to 3,632 s each on 16 vCPUs (AMD EPYC, Intel Xeon).", "random changes to structures, with no calculation: 5 s on 4 vCPUs (AMD EPYC).", "relaxations with a learned potential, and not DFT, 4 runs (95 atoms): 2 to 21 s each on one shared H100.", "r²SCAN+rVV10 relaxations of a coverage's candidates in our DFT code, with other functionals' single points, 5 runs (95 atoms): 1,325 to 8,989 s each on 32 vCPUs (AMD EPYC, AMD EPYC 9755, Intel Xeon, Intel Xeon 6975P-C).", "a look for atoms to remove, on the learned potential PET-MAD-S (1.6): 1 s on 32 vCPUs (Intel Xeon 6975P-C)."]}